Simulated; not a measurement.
{"formula": "ZrAgB", "space_group": "P-3m1", "property": "electric field gradients and quadrupole couplings", "method": {"name": "r²SCAN", "program": "dft", "known_error": "In our tests on 74 crystals, 83 quadrupole couplings of various elements lay typically 10% from the measured ones, and within 25% four times in five, though small ones can be far off."}, "notes": ["The gradients are for atoms at rest. Vzz is the tensor's principal value of largest size. A coupling is the size of eQVzz/h, for the isotope's tabulated quadrupole moment Q (Stone, IAEA, INDC(NDS)-0833, 2021)."], "caution": "Some of these results are doubtful; see the notes after them.", "values": {"sites": {"Zr": {"Vzz_1e21_V_per_m2": 4.67, "asymmetry": 0.0, "isotope": "91Zr", "quadrupole_coupling_size_MHz": 19.9, "highest_NQR_line_MHz": 5.96}, "Ag": {"Vzz_1e21_V_per_m2": 1.2, "asymmetry": 0.0}, "B": {"Vzz_1e21_V_per_m2": -0.17, "asymmetry": 0.0, "Vzz_axis": "along c", "isotope": "11B", "quadrupole_coupling_size_MHz": 0.163, "highest_NQR_line_MHz": 0.081}}}, "structure": {"cell": {"a": 3.18, "c": 10.374}, "sites": [["Zr", "2c", 0, 0, 0.1646], ["Ag", "2d", "1/3", "2/3", 0.394], ["B", "2d", "1/3", "2/3", 0.9992]], "relaxed_in": "r²SCAN", "starting_structure": "a calculated one from the Alexandria database"}, "ground_state": {"method": "r²SCAN", "program": "dft", "energy_above_hull_meV_per_atom": 79, "magnetic_order": "none"}, "notes_on_the_results": {"notes": ["By Löwdin's projections, B's p orbital along the axis of Vzz holds 0.95 electrons, and the two across it 0.84 each on average. These counts move charge from anions to cations, so they compare only between sites with like neighbours, and to about 0.03 electron. In our tests an imbalance of under 0.2 electron followed the gradient poorly.", "At Zr and Ag, a coarser mesh of k-points may change the gradient by up to a quarter, or by 0.04 × 10²¹ V/m² where it is small."]}, "run_times": {"this_property": ["r²SCAN single point with electric field gradients (6 atoms, 5,408 k-points): 9 s on 16 vCPUs (Intel Xeon).", "r²SCAN single point with electric field gradients (6 atoms, 2,178 k-points): 26 s on 4 vCPUs (Intel Xeon).", "r²SCAN single point (6 atoms, 1,215 k-points): 14 s on 4 vCPUs (Intel Xeon).", "Together these used 5.1 vCPU-minutes."]}}